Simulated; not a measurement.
{"formula": "Y2Ag3SbSe6", "space_group": "C2/m", "property": "electric field gradients and quadrupole couplings", "method": {"name": "r²SCAN", "program": "dft", "known_error": "In our tests on 74 crystals, 83 quadrupole couplings of various elements lay typically 10% from the measured ones, and within 25% four times in five, though small ones can be far off."}, "notes": ["The gradients are for atoms at rest. Vzz is the tensor's principal value of largest size. A coupling is the size of eQVzz/h, for the isotope's tabulated quadrupole moment Q (Stone, IAEA, INDC(NDS)-0833, 2021). A site's number counts its element's sites in the structure's order.", "Spin–orbit coupling is left out, which can move the gradients at and beside Sb. In our tests it moved some heavy elements' by next to nothing, and Bi's in Bi₂Se₃ by over half.", "The remaining notes are on the crystal's structure and ground state.", "r²SCAN puts Cu's and Ag's filled d levels too high, so such a compound's gap is typically 0.6 to 1.1 eV too narrow, and can close."], "values": {"sites": {"Ag1": {"Vzz_1e21_V_per_m2": -1.4, "asymmetry": 0.23}, "Ag2": {"Vzz_1e21_V_per_m2": 0.66, "asymmetry": 0.01}, "Y": {"Vzz_1e21_V_per_m2": 1.75, "asymmetry": 0.05}, "Sb": {"Vzz_1e21_V_per_m2": 2.47, "asymmetry": 0.77, "Vzz_axis": "at 35° to its shortest bond (to Se)", "isotope": "121Sb", "quadrupole_coupling_size_MHz": 32.4, "highest_NQR_line_MHz": 8.91}, "Se1": {"Vzz_1e21_V_per_m2": 15.7, "asymmetry": 0.08}, "Se2": {"Vzz_1e21_V_per_m2": -1.42, "asymmetry": 0.08}, "Se3": {"Vzz_1e21_V_per_m2": -15.9, "asymmetry": 0.11}}}, "structure": {"cell": {"a": 17.581, "b": 4.138, "c": 8.072, "beta": 100.73}, "sites": [["Ag", "2a", 0, 0, 0], ["Ag", "4i", 0.3306, 0, 0.6769], ["Y", "4i", 0.333, 0, 0.1722], ["Sb", "2c", 0, 0, 0.5], ["Se", "4i", 0.1659, 0, 0.5803], ["Se", "4i", 0.1667, 0, 0.0757], ["Se", "4i", 0.5, 0, 0.2495]], "relaxed_in": "r²SCAN", "starting_structure": "a calculated one from the Alexandria database"}, "ground_state": {"method": "r²SCAN", "program": "dft", "energy_above_hull_meV_per_atom": 39, "magnetic_order": "none"}, "notes_on_the_results": {"notes": ["By Löwdin's projections, Sb's p orbital along the axis of Vzz holds 0.78 electrons, and the two across it 0.81 each on average. These counts move charge from anions to cations, so they compare only between sites with like neighbours, and to about 0.03 electron. In our tests an imbalance of under 0.2 electron followed the gradient poorly."]}, "run_times": {"this_property": ["r²SCAN single point with electric field gradients (12 atoms, 162 k-points): 30 s on 4 vCPUs (AMD EPYC).", "r²SCAN single point (12 atoms, 162 k-points): 40 s on 4 vCPUs (AMD EPYC).", "Together these used 4.7 vCPU-minutes."]}}